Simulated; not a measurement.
{"formula": "KLiTeCl6", "space_group": "P312", "property": "spin–orbit splittings at the band edges", "method": {"name": "r²SCAN with spin–orbit coupling", "program": "dft", "known_error": "In our tests on 11 semiconductors with no atom heavier than tellurium, r²SCAN's split-off energies were typically 5% under the measured ones (in Carrier and Wei, arXiv:cond-mat/0403409), while its gaps are usually too narrow, and its spin splittings have had only one test against measurement (Sakano et al., arXiv:1205.3005)."}, "notes": ["The bands, and so the gap, were made self-consistent with spin–orbit coupling, with no atom moved.", "Coordinates of k are in the reciprocal axes of the conventional cell.", "The remaining notes are on the crystal's structure and ground state.", "The gap of a halide in r²SCAN+rVV10 is typically 25 to 35% too narrow, by our tests.", "With spin–orbit coupling a gap in r²SCAN+rVV10 is usually too narrow, so it needn't be nearer the real one than the gap without."], "structure": {"cell": {"a": 6.597, "c": 6.701}, "sites": [["K", "1a", 0, 0, 0], ["Li", "1d", "1/3", "2/3", 0.5], ["Te", "1f", "2/3", "1/3", 0.5], ["Cl", "6l", 0.3687, -0.0005, 0.7185]], "relaxed_in": "r²SCAN+rVV10", "starting_structure": "a calculated one from the Alexandria database"}, "values": {"r²SCAN_gap_without_the_coupling_eV": 3.27, "r²SCAN_gap_with_the_coupling_eV": 2.9, "valence_top_at": "near k = (0.33, 0.33, 0.25)", "conduction_bottom_at": "near k = (0.33, 0.33, 0.21)", "valence_spin_splitting_meV": 12, "conduction_spin_splitting_meV": 270}, "ground_state": {"method": "r²SCAN+rVV10", "program": "dft", "energy_above_hull_meV_per_atom": 26, "magnetic_order": "none"}, "notes_on_the_results": {"notes": ["Without the coupling, neither edge is a threefold level that lies clear of the other bands, so no split-off energy is given.", "Spins at the valence edge: the band's two branches lie 12 meV apart, with their spins along [0 0 1]. The edge is a valley away from the k-points at which time reversal makes them meet, so it has no linear coefficient.", "Spins at the conduction edge: the band's two branches lie 265 meV apart, with their spins along [0 0 1]. The edge is a valley away from the k-points at which time reversal makes them meet, so it has no linear coefficient. Of such points the band comes nearest to the edge at A, 115 meV higher, near which its branches part by 2αk, with α of 0.24 eV Å across [0 0 1] and 0.21 along it."]}, "run_times": {"this_property": ["r²SCAN single point, 2 runs (9 atoms): 7 s (4×4×4 k-mesh) and 14 s (192 k-points) on 4 vCPUs (Intel Xeon).", "r²SCAN single point with band energies, 3 runs (9 atoms, 4×4×4 k-mesh): from 10 s (bands at 14 k-points) to 28 s (bands at 55 k-points) on 4 vCPUs (Intel Xeon), summing to 62 s.", "r²SCAN+SOC single point with band energies (9 atoms, 4×4×4 k-mesh, with a search for the band edges over many further k-points): 28 s on 16 vCPUs (Intel Xeon).", "Together these used 13 vCPU-minutes."]}}